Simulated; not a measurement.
{"what": "Modifying a surface, as before an etch: O replaced by 2 F, on bare amorphous InGaZnO₄", "coverage": "2 exchanges in the cell, which is 1.7 per nm²", "series": "The coverage changes, through 1, 2, 4, 7 and 9 in the cell.", "method": "Plane-wave PAW DFT in our DFT code, with a smooth cutoff centred on 570 eV, a Γ-centred 2×2 mesh, a dipole correction, and Gaussian smearing of 0.02 eV, extrapolated to zero. Slabs and gases were relaxed in r²SCAN+rVV10. RPBE, rev-vdW-DF2 and HSE06 are single points on the r²SCAN+rVV10 structures and lattice, and of those only rev-vdW-DF2 has dispersion. The cell keeps the untreated lattice, so a modified layer can be strained. Energies have no zero-point, thermal or spin–orbit terms, and none is a barrier. Each slab's energy had a search for lower electronic states, spin-polarised ones included (a lighter one in HSE06). Each gas is the lowest of a few shapes, in each functional's own lowest spin, which needn't be the measured ground state.", "starting_surface": "Ga₁₂In₁₂Zn₁₂H₆O₅₁, over 116.4 Å². The slab was cut from a glass that the learned potential PET-MAD-S 1.6 quenched from the melt, and that r²SCAN+rVV10 relaxed to zero stress. Its lower part is held, and carries three split water molecules. That potential placed the water, and annealed the slab, and r²SCAN+rVV10 then chose among several forms. This is one patch of 1.2 nm² of one glass, whose sites differ from each other and from other patches'.", "search": "Basin hopping with short anneals, on the learned potentials PET-MAD-XS and PET-MAD-S (1.6), which have no spin, tried 4,788 structures, with the added atoms on the surface, in its bonds and beneath it. From the lowest, 200 more were tried on another learned potential. The lowest structures with other added elements were also tried here, first on a learned potential. The surface's own atoms could move, but none was added or lost beyond the exchange, which fixes only the net composition. A structure didn't count if a molecule had come off, if two like added atoms had bonded, if one lay among the held atoms, or if it stood over 6 Å above the starting top. DFT calculated 19 of them and relaxed 12, with PET-MAD-S choosing the optimiser's steps. The lowest in this cell needn't be the real surface's form, nor one that it can reach.", "known_errors": "This surface's values haven't been checked against measurements. On elemental metals, r²SCAN+rVV10 overbound 14 measured adatoms by a mean 12% of their bonds (0.41 eV), and RPBE erred by 5%. Against nine measured enthalpies of reactions among main-group gases, the bare electronic energies were off by a mean 2% (0.16 eV) in r²SCAN+rVV10, 8% in RPBE, 5% in rev-vdW-DF2 and 2% in HSE06. Against four of tungsten's fluorides, which also lack spin–orbit coupling, r²SCAN+rVV10 overbound by a mean 7% (0.9 eV). Removal energies haven't been checked against measurements, and aren't etch rates. They can jump by several eV between coverages, with how well the hole heals. Of about 1,600 whose remaining atoms another calculation also reached, a fifth were over 10% lower with the rest in its lowest known form. RPBE's removal energies can be far below the others'. In one test each on Si, TiN and HfO₂, relaxing the slabs in RPBE at its own volume raised them by 1, 5 and 19% (up to 0.65 eV), which closed under a fifth of that difference. A second search, twice as hard and from another seed, ended over 0.05 eV a cell above or below the first in 3 of 78 plain overlayers, and in 33 of 76 rebuilt layers. Those 33 differed by a median 3% of the mean reaction energy (0.04 eV), and four by over 10%. On the same structures and one k-point, VASP differed from our DFT code by a mean 0.7% in both 173 reaction energies (0.01 eV) and 100 removal energies (0.03 eV). Lower structures can still have been missed. A rebuilt layer's shift of levels depends on the structure that its search ended in, which all the methods share. In 76 such layers a second search moved it by a mean 22% (0.24 eV) in r²SCAN+rVV10, and by up to 2 eV, with a change of sign. It moved 78 plain overlayers' shifts by a mean 4%, and seven of those by 0.05 to 0.5 eV.", "lowest_structure_in_r²SCAN+rVV10": "Back bonds broken in the cell, besides those of the atoms that were exchanged: 0. Added atoms that lie beneath a neighbour: 1.", "reaction_energies_eV (negative is downhill)": [{"reaction": "O(surface) + 2 HF(g) → 2 F(surface) + H₂O(g)", "mean_from_the_starting_surface": {"r²SCAN+rVV10": -2.13, "RPBE": -1.41, "rev-vdW-DF2": -1.76, "HSE06": -1.82}, "methods_on_its_sign": "they agree", "mean_from_1_to_2_in_the_cell": {"r²SCAN+rVV10": -2.06, "RPBE": -1.65, "rev-vdW-DF2": -1.77, "HSE06": -1.97}}, {"reaction": "O(surface) + F₂(g) → 2 F(surface) + 1/2 O₂(g)", "mean_from_the_starting_surface": {"r²SCAN+rVV10": -5.27, "RPBE": -4.45, "rev-vdW-DF2": -4.75, "HSE06": -5.02}, "methods_on_its_sign": "they agree"}], "taking_off_an_atom": {"about": "The energy to take one atom of the surface into the gas, alone or with ligands from within 5 Å. PET-MAD-S ranked up to 12 unlike atoms that have enough within that reach, mostly with only their own and the nearest others, and DFT relaxed what the easiest of those left behind. That had no further search, so each value is an upper bound on its reaction's energy in this cell. A lone atom was taken from a modified site. Bonds and moves are net changes, since a like atom can drop into the hole. Only these products were tried.", "from_this_surface": [{"leaves_as": "GaF₃(g)", "its_unpaired_electrons_in_r²SCAN+rVV10": 0, "energy_eV": {"r²SCAN+rVV10": 5.24, "RPBE": 2.84, "rev-vdW-DF2": 4.24, "HSE06": 4.25}, "methods_on_the_sign": "they agree", "bonds_cut": {"Ga–O": 3, "In–F": 2, "Zn–F": 1, "Ga–F": 1}, "its_ligands": "It had 2 of its 3 ligands, and took 1 from other atoms.", "atoms_tried": 3, "largest_move_of_the_rest_Å": 0.85}, {"leaves_as": "ZnF₂(g)", "its_unpaired_electrons_in_r²SCAN+rVV10": 0, "energy_eV": {"r²SCAN+rVV10": 4.23, "RPBE": 2.42, "rev-vdW-DF2": 3.49, "HSE06": 3.5}, "methods_on_the_sign": "they agree", "bonds_cut": {"Zn–O": 3, "In–F": 1, "Zn–F": 1, "Ga–F": 2}, "net_bonds_gained_by_the_rest": {"Ga–O": 1, "Ga–F": 1}, "its_ligands": "It had none of its 2 ligands, and took 2 from other atoms.", "atoms_tried": 4, "largest_move_of_the_rest_Å": 1.78}]}, "the_modified_layer": {"about": "All in r²SCAN+rVV10, as means over each group. For the surface's own atoms, two numbers are the values before and after the modification. Bonds are judged by distance. A back bond joins two of the starting surface's atoms, other than H and terminal groups, and counts as broken once it's 25% longer or another atom has gone into it. ICOHP (more negative for a stronger covalent bond, and not a bond energy) and the bond order ICOBI come from our DFT code's own, still provisional projection, and compare only between bonds of the same elements. Bader's charges are left out where their basins are in doubt. Löwdin's depend on the projection, and show only trends.", "added_atoms": [{"atoms": "2 F, bonded to 1 Ga", "height_over_those_Å": 1.44, "Bader_charge_e": -0.73, "Löwdin_charge_e": -0.49, "F–Ga": {"length_Å": 1.741, "ICOHP_eV": -7.25, "ICOBI": 0.7}}, {"atoms": "1 F, bonded to 1 Ga and 1 In", "height_over_those_Å": 1.27, "Bader_charge_e": -0.75, "Löwdin_charge_e": -0.47, "F–In": {"length_Å": 2.104, "ICOHP_eV": -3.45, "ICOBI": 0.36}, "F–Ga": {"length_Å": 1.93, "ICOHP_eV": -4.39, "ICOBI": 0.39}}, {"atoms": "1 F, bonded to 1 Ga, 1 In and 1 Zn, with at least one of those over 0.6 Å above it", "height_over_those_Å": -0.56, "Bader_charge_e": -0.8, "Löwdin_charge_e": -0.54, "F–In": {"length_Å": 2.189, "ICOHP_eV": -2.84, "ICOBI": 0.27}, "F–Zn": {"length_Å": 2.059, "ICOHP_eV": -0.74, "ICOBI": 0.08}, "F–Ga": {"length_Å": 2.116, "ICOHP_eV": -2.81, "ICOBI": 0.26}}], "lowest_and_highest_added_atom_over_the_starting_top_Å": [-3.01, 0.34], "mean_distance_to_the_nearest_like_added_atom_Å": {"F": 3.51}, "the_surface's_atoms": [{"atoms": "2 Ga, bonded to 1 F of the added atoms", "rise_Å": 0.07, "Bader_charge_e": [1.9, 1.99], "change_of_Löwdin_charge_e": 0.08, "back_bonds_an_atom": {"before": 4.0, "kept": 3.0, "lost_in_the_exchange": 1.0}, "kept_back_bonds": {"to": "O", "length_Å": [1.882, 1.856], "ICOHP_eV": [-5.45, -5.79], "ICOBI": [0.581, 0.611]}}, {"atoms": "1 Ga, bonded to 2 F of the added atoms", "rise_Å": -0.53, "Bader_charge_e": [1.89, 1.99], "change_of_Löwdin_charge_e": 0.07, "back_bonds_an_atom": {"before": 4.0, "kept": 3.0, "lost_in_the_exchange": 1.0}, "kept_back_bonds": {"to": "O", "length_Å": [1.895, 1.866], "ICOHP_eV": [-5.37, -5.89], "ICOBI": [0.574, 0.626]}}, {"atoms": "2 In, bonded to 1 F of the added atoms", "rise_Å": -0.09, "Bader_charge_e": [1.88, 1.94], "change_of_Löwdin_charge_e": 0.05, "back_bonds_an_atom": {"before": 4.0, "kept": 3.5, "lost_in_the_exchange": 0.5}, "kept_back_bonds": {"to": "O", "length_Å": [2.101, 2.086], "ICOHP_eV": [-4.47, -4.54], "ICOBI": [0.564, 0.568]}}, {"atoms": "1 Zn, bonded to 1 F of the added atoms", "rise_Å": 0.05, "Bader_charge_e": [1.28, 1.34], "change_of_Löwdin_charge_e": 0.02, "back_bonds_an_atom": {"before": 3.0, "kept": 3.0}, "kept_back_bonds": {"to": "O", "length_Å": [1.905, 1.931], "ICOHP_eV": [-2.29, -2.1], "ICOBI": [0.308, 0.274]}}], "broken_back_bonds_in_the_cell": 0}, "levels_eV": {"about": "The edges are the highest filled and lowest empty levels on the mesh, from the vacuum over the top face. The whole slab's are often states of its untreated back. They are a thin slab's, which may be surface states, and aren't the bulk's ionisation energy or electron affinity.", "edges": {"r²SCAN+rVV10": {"before": {"whole_slab": [-7.22, -5.3]}, "after": {"whole_slab": [-7.38, -5.46]}}, "HSE06": {"before": {"whole_slab": [-8.01, -4.99]}, "after": {"whole_slab": [-8.23, -5.13]}}}, "rise_of_the_vacuum_level_over_the_held_atoms'_potential": {"r²SCAN+rVV10": 0.17, "RPBE": 0.19, "rev-vdW-DF2": 0.2, "HSE06": 0.15}}, "other_structures": {"others_that_r²SCAN+rVV10_relaxed_to_within_0.01_to_0.2_eV_a_cell": 2, "some_with_other_sites_or_bonds (which needn't be the next lowest)": [{"r²SCAN+rVV10_energy_above_this_one_eV_a_cell": 0.18, "added_atoms": "2 F bonded to 2 Zn; 1 F bonded to 1 Ga and 1 In; 1 F bonded to 1 Ga and 1 In, with at least one of those over 0.6 Å above it. Broken bonds of the surface's own: 0."}, {"r²SCAN+rVV10_energy_above_this_one_eV_a_cell": 0.26, "added_atoms": "2 F bonded to 1 Ga; 1 F bonded to 1 Ga and 1 In; 1 F bonded to 2 Zn. Broken bonds of the surface's own: 0."}]}, "structure": {"about": "Relaxed in r²SCAN+rVV10, in Cartesian Å, and without its 45 deepest atoms.", "cell": [[10.829, 0.0, 0.0], [0.318, 10.751, 0.0], [0.0, 0.0, 31.0]], "added": ["F 7.59 6.59 13.69", "F 0.63 4.18 13.12", "F 5.77 9.20 12.96", "F 0.91 6.69 10.35"], "others": ["O 10.45 6.81 12.58", "O 3.84 3.53 12.42", "Ga 8.60 6.66 12.28", "In 2.00 2.97 12.07", "Zn 0.81 8.07 11.87", "O 2.54 8.74 11.76", "Ga 10.86 5.25 11.63", "O 9.01 4.97 11.54", "Ga 6.70 9.14 11.49", "O 9.39 2.00 11.38", "Zn 9.04 0.16 11.34", "O 1.20 1.39 11.16", "O 7.50 10.73 11.07", "O 7.96 7.84 11.05", "Zn 1.91 10.35 11.05", "Ga 8.27 3.39 10.96", "O 6.51 2.98 10.92", "O 10.63 9.55 10.87", "Ga 4.70 3.39 10.85", "O 1.09 4.20 10.54", "Zn 3.83 8.42 10.41", "O 5.69 8.54 10.06", "O 4.29 1.76 9.93", "In 10.68 2.12 9.63", "In 6.36 1.26 9.62", "O 4.24 4.66 9.59", "O 2.80 10.28 9.29", "In 2.32 5.45 9.22", "O 8.95 3.37 9.21", "Ga 7.08 7.57 9.20", "O 7.15 5.71 9.18", "Ga 10.24 9.29 9.07", "O 3.23 7.34 8.88", "Ga 2.92 1.25 8.77", "O 9.98 0.33 8.55", "Ga 8.67 5.01 8.42", "O 8.75 8.31 8.39", "O 1.50 2.40 8.37", "Zn 5.69 4.58 8.29", "O 10.41 5.52 8.18", "O 6.57 0.09 7.98", "Zn 2.42 8.98 7.97", "O 6.47 2.80 7.96", "O 0.56 8.52 7.86", "O 6.29 7.77 7.38", "Zn 4.38 7.15 7.38"]}, "beyond_DFT": {"method": "The RPA is exact exchange and the random-phase approximation's correlation on PBEsol's orbitals, in our DFT code, as single points without spin on the r²SCAN+rVV10 structures, and rSE adds renormalised single excitations. The slabs have one shifted k-point, or 2×2 where that needed a large correction, and 10 Å or more of vacuum, and the response a cutoff of 200 eV, with our DFT code's own corrections for the mesh and that cutoff. A 2×2 mesh moved three such energies by at most 2%, and six with large corrections by 1 to 22% (about 0.02 eV at most). 400 eV moved three on Si(100) by about 1%. These values haven't been checked against measurements.", "k_mesh": "1×1", "reaction": "O(surface) + 2 HF(g) → 2 F(surface) + H₂O(g)", "mean_from_the_starting_surface_eV": {"RPA": -1.86, "RPA+rSE": -2.03}}, "run_times": ["r²SCAN+rVV10 relaxation of the starting surface in our DFT code, with other functionals' single points (93 atoms): 1,005 s on 16 vCPUs (Intel Xeon).", "r²SCAN+rVV10 relaxations of a gas in our DFT code, with other functionals' single points, 6 runs (2 to 4 atoms): 88 to 1,851 s each on 8 vCPUs (AMD EPYC, Intel Xeon).", "relaxations with the treatment undone, on the learned potential PET-MAD-S (1.6): 167 s on 16 vCPUs (Intel Xeon).", "HSE06 single points in our DFT code, from r²SCAN+rVV10's states, 2 runs (93 to 95 atoms): 36 to 73 s each on one H200.", "basin hopping on the learned potentials PET-MAD-XS and PET-MAD-S (1.6), 2 runs (95 atoms): 754 to 838 s each on 16 vCPUs (AMD EPYC, Intel Xeon).", "random changes to structures, with no calculation: 5 s on 4 vCPUs (Intel Xeon).", "relaxations with a learned potential, and not DFT, 2 runs (95 atoms): 2 to 21 s each on one shared H100.", "r²SCAN+rVV10 relaxations of a coverage's candidates in our DFT code, with other functionals' single points (95 atoms): 2,082 s on 16 vCPUs (AMD EPYC).", "r²SCAN+rVV10 relaxations of the surfaces that products leave behind, in our DFT code, with other functionals' single points (91 atoms): 812 s on 16 vCPUs (AMD EPYC).", "the RPA on PBEsol's orbitals, in our DFT code, 3 runs (2 to 95 atoms): 10 to 44 s each on one H200.", "the RPA on PBEsol's orbitals, in our DFT code (3 atoms): 14 s on one H100."]}